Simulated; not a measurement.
{"series": "Exchange of hydroxide, oxide or water for H₃PO₄, to give B(III) with n × phosphate, at a net charge of 0", "what_changes": "the number of ligands, n", "about": "These values are gathered from the members' own records, and the series may have further members that aren't given here. A pair of members is compared in the methods that have both. The methods disagree on it if two put it in opposite orders, each by more than any stated margin, and it's otherwise too close to tell if one is within that margin. Signs are counted likewise. A percentage is null where the mean size is within the margin. Agreement between methods doesn't show that they're right.", "quantities": [{"quantity": "log₁₀ K of exchange, with 12 outer waters", "methods_and_checks": ["Single points in def2-TZVPD and SMD water, with any CCSD(T) in a local approximation (DLPNO) and near its basis limit, on B3LYP-D4's structures and vibrations of the lowest forms that a learned potential proposed, at 25 °C. Any CCSD(T) has ωB97M-V's outer waters. All methods share their arrangements, which scatter by about 6 kJ/mol a solute, so small differences between members may be chance. We found too few measured constants of this sort to check it. As a rough guide, this is the check of our binding constants. Against 553 binding constants that were measured, or follow from measured constants, ωB97M-V's values with 12 outer waters were 2.5 powers of ten off on average (50% of their mean size), with a mean error of +1.8."], "members": [{"member": "n = 1", "note": "[B(OH)₃] + H₃PO₄ ⇌ [B(H₂PO₄)(OH)₂(H₂O)].", "ωB97M-V": -1.2, "PBE0-D3(BJ)": -3.3, "r²SCAN-D4": -2.0}, {"member": "n = 2", "note": "[B(H₂PO₄)(OH)₂(H₂O)] + H₃PO₄ ⇌ [B(H₂PO₄)₂(OH)(H₂O)] + H₂O.", "ωB97M-V": -0.9, "PBE0-D3(BJ)": -0.8, "r²SCAN-D4": -2.2}], "agreement": {"margin": 0.5, "all methods": {"on_each_member's_sign": {"agree": 2, "disagree": 0}, "on_each_pair's_order": {"agree": 0, "disagree": 0, "too_close_to_tell": 1}}, "PBE0-D3(BJ) against ωB97M-V": {"on_each_member's_sign": {"agree": 2, "disagree": 0}, "on_each_pair's_order": {"agree": 0, "disagree": 0, "too_close_to_tell": 1}, "mean_difference": -1.0, "mean_absolute_difference_as_percent_of_the_mean_size": 104.8, "mean_absolute_difference_in_changes_between_members_as_percent_of_their_mean_size": null}, "r²SCAN-D4 against ωB97M-V": {"on_each_member's_sign": {"agree": 2, "disagree": 0}, "on_each_pair's_order": {"agree": 0, "disagree": 0, "too_close_to_tell": 1}, "mean_difference": -1.05, "mean_absolute_difference_as_percent_of_the_mean_size": 100.0, "mean_absolute_difference_in_changes_between_members_as_percent_of_their_mean_size": null}}}, {"quantity": "log₁₀ K of exchange, with no outer waters", "methods_and_checks": ["Single points in def2-TZVPD and SMD water, with any CCSD(T) in a local approximation (DLPNO) and near its basis limit, on B3LYP-D4's structures and vibrations of the lowest forms that a learned potential proposed, at 25 °C. Each species' form was chosen by ωB97M-V, allowing for outer waters, and so needn't be its lowest without them, or in another method. We found too few measured constants of this sort to check it. As a rough guide, this is the check of our binding constants. Against 553 binding constants that were measured, or follow from measured constants, ωB97M-V's values with no outer waters were 9.3 powers of ten off on average (185% of their mean size), with a mean error of +9.3."]}, {"quantity": "the product's shortest bond from the centre to that ligand, in Å", "methods_and_checks": ["B3LYP-D4 in C-PCM water, with no outer waters. Each species' form was chosen by ωB97M-V, allowing for outer waters, and so needn't be its lowest without them, or in another method."], "members": [{"member": "n = 1", "note": "In [B(H₂PO₄)(OH)₂].", "B3LYP-D4": 1.408}, {"member": "n = 2", "note": "In [B(H₂PO₄)₂(OH)(H₂O)].", "B3LYP-D4": 1.473}]}]}